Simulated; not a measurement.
{"formula": "Cu2BeGeS4", "space_group": "I-42m", "property": "vacancy", "of": {"defect": "S vacancy", "charge": 0}, "method": {"name": "r²SCAN supercell, relaxed in a fixed cell", "program": "dft", "known_error": "In 25 pure metals the vacancy's energy was 0.3 eV from the measured one on average and up to 1.1 eV off, and five vacancies other than O's in compounds with a gap were 0.2 to 1.1 eV too low; no alloy or metallic compound was checked, and of magnetic compounds only two oxides, whose O vacancies were 0.3 and 0.9 eV too high."}, "notes": ["It is in a supercell of 64 atoms that repeats every 10.1 Å.", "In the compound the chemical potential of S is at most its element's, and wherever it is lower, the vacancy costs less by as much.", "Only the neutral defect was calculated, though in a crystal with a gap a charged one may cost less.", "The remaining notes are on the crystal's structure and ground state.", "r²SCAN puts Cu's and Ag's filled d levels too high, so such a compound's gap is typically 0.6 to 1.1 eV too narrow, and can close."], "values": {"formation_energy_with_its_atom_put_in_its_element_eV": 2.29, "the_same_with_no_atom_moved_eV": 3.38, "element_as": "orthorhombic S₈ (space group Fddd)", "change_of_net_moment_muB": 0.0}, "structure": {"cell": {"a": 5.072, "c": 10.663}, "sites": [["Cu", "4d", 0, 0.5, 0.25], ["Be", "2a", 0, 0, 0], ["Ge", "2b", 0, 0, 0.5], ["S", "8i", 0.2398, 0.2398, 0.1198]], "relaxed_in": "r²SCAN", "starting_structure": "a calculated one, made by putting other elements into a structure from the Materials Project or the Crystallography Open Database and relaxing it with the learned potential PET-OMat"}, "ground_state": {"method": "r²SCAN", "program": "dft", "energy_above_hull_meV_per_atom": 26, "magnetic_order": "none"}, "notes_on_the_results": {"notes": ["Relaxing moves the nearest atoms: 1 Be by 0.57 Å outwards; 1 Ge by 0.41 Å inwards; 2 Cu by 0.38 Å outwards. The distances that shorten by 0.4 Å or more, to under 3.6 Å, are 2 Be–Cu from 3.68 to 3.24 Å.", "The crystal's gap in r²SCAN is 0.69 eV, and the vacancy leaves no level deep in it, and no free electrons or holes. Its filled levels lie in the valence band or near it, so any electrons that it frees lie that low, which doesn't rule out a deep donor.", "A learned potential (PET-OMat) gave DFT its first guess. It also pushed the atoms around this vacancy to look for other minima, and the lowest that it reached in that way led DFT to a higher form. From the undistorted crystal, DFT reached the same energy. Also relaxed: the same site from a pushed guess, 0.12 eV higher (its largest move is Cu's 0.60 Å and its shortest new contact is Cu–Cu at 2.63 Å)."]}, "run_times": {"this_property": ["The learned potential PET-OMat, relaxations of a supercell with a vacancy (63 atoms, 1 defect position): 27 s on 16 vCPUs (AMD EPYC).", "r²SCAN relaxation in a fixed cell, 4 runs (16 k-points): from 35 s (64 atoms, 5 steps) to 75 s (63 atoms, 6 steps) on 16 vCPUs (Intel Xeon), summing to 3.6 min.", "r²SCAN single point, 9 runs (63 atoms): from 24 s (16 k-points) to 71 s (16 k-points, spin-polarised) on 16 vCPUs (Intel Xeon), summing to 8.2 min.", "r²SCAN single point (8 atoms, 128 k-points): 8 s on 4 vCPUs (AMD EPYC).", "Together these used 3.3 vCPU-hours.", "Its runs, timed or not, include those on the perfect crystal, but not any shared ones behind its element's energy."]}}